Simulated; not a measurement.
{"material": "amorphous SiO₂/largely crystalline HfO₂ with an oxide layer of 50% Ga and 50% Po", "family": "dipole layers between amorphous silica and largely crystalline hafnia", "design": {"dopant": "Ga", "codopant": "Po", "share": 50}, "added_cations_1e14_per_cm2": {"Ga": 3.63, "Po": 3.63}, "method": "Learned potentials made this structure. NEP89 quenched the two films, and PET-MAD relaxed them, and then, with every mass set to 25 u, melted the middle of the stack at 5000 K, held it at 3200 K for 4.5 ps, cooled it to 1400 K in 9 ps and then to 100 K, and relaxed it. r²SCAN at 500 eV (PAW, Γ point, dipole correction) then relaxed it for up to 12 steps, towards 0.12 eV/Å. Atoms tagged 0 stayed where the potentials put them, and those tagged 2 moved as one body. The undoped stacks' and crystalline oxides' values were calculated beforehand in the DFT code, with the same PAW files. A threshold shift is the vacuum step of a blank, which is the same stack with a layer of HfO₂, less this stack's.", "check_against_measurements": "This method missed its check: for six elements, differences between mean shifts were 0.32 V off, where 0.25 was allowed and predicting no change gives 0.44. That supports a large change's direction, and not its size. The other quantities are unchecked. No measured shift was compared for Ga. No measured shift was compared for Po.", "limits": "There is no silicon channel, gate metal or fixed charge, and the layer was put at the interface by hand. The potentials have no explicit long-range electrostatics. PET-MAD's energies favour large dipoles more than r²SCAN's do, so it probably exaggerates differences between layers. The slab's free faces can set its gap. The melt's height is fixed by an assumed volume for each oxide, which the added thickness mostly repeats.", "note": "This is one small glass. Its step scatters from glass to glass by 0.6 to 1.2 V, depending on the layer, so only the mean of many is a prediction. A state's shares are as the DFT code divides it among the atoms, and another division would give other shares.", "zero_of_the_shifts": "The blank only adds HfO₂ to HfO₂, which should shift nothing, yet its vacuum step lies 0.26 ± 0.05 V from that of the stack with no layer, for an unknown cause. So the zero of these shifts is unsure by about that much, and those from the blank were mostly more negative than the measured ones.", "threshold_shift_of_all_cells_V": {"mean": -0.516, "standard_error": 0.066, "cells": 127, "mean_from_the_stack_with_no_layer": -0.252}, "r2SCAN": {"vacuum_step_hafnia_less_silica_eV": -1.913, "slab_gap_eV": 3.075, "highest_filled_state_shares": {"O": 0.95, "Si": 0.0, "Hf": 0.05, "Po": 0.0, "Ga": 0.0}, "lowest_empty_state_shares": {"O": 0.47, "Si": 0.01, "Hf": 0.03, "Po": 0.48, "Ga": 0.01}, "threshold_shift_V": 0.21, "largest_force_left_eV_per_angstrom": 0.087, "dopants": {"Ga": {"effective_coordination_number": 3.84, "oxygen_bond_angstrom": 1.848, "share_of_its_oxygens_on_Si": 0.4, "share_of_its_oxygens_on_Hf": 0.47}, "Po": {"effective_coordination_number": 3.72, "oxygen_bond_angstrom": 2.111, "share_of_its_oxygens_on_Si": 0.46, "share_of_its_oxygens_on_Hf": 0.31}}, "Si_O_Si_bridges": 40, "oxygens_on_one_Si": 16, "O_O_bonds": 0}, "structure_from_the_learned_potentials": {"cell_angstrom": [10.5, 10.5, 29.0], "elements": "O O O O O Si Si Si Si O Si Si O O O O O O O O Si Si O O Si Si O O O O Si O O Si Si O O Si O O Si Si Si Si O Si O O O O O O Si Si O O O Si O O O O O Si O O O O O Si O O Hf O Hf Hf Hf Hf O O O O O O O O O O O Hf O O O O O O O O O O O O O O Hf Hf Hf O O O O O Hf Hf Hf O O O O O Hf Hf Hf Hf Hf Hf O Hf O Hf Hf O O O O O Hf Hf O O Hf O O O O O Po Po Ga O O O O Ga O Ga O Ga O O O O O Po O Po", "tags": "0110100111100100111001010110001111000011111110111000011100000000001110012211112111212112212221211212122112122121212112121221222211221111212221121111111111111111111111", "positions_angstrom": [[1.5, 6.109, 8.58], [1.705, 8.131, 17.747], [0.458, 10.443, 11.688], [9.453, 1.032, 5.254], [9.851, 8.792, 18.42], [4.208, 8.184, 6.259], [9.647, 2.476, 6.048], [8.302, 8.301, 13.071], [9.377, 0.207, 11.36], [3.793, 9.234, 10.41], [8.209, 4.728, 9.428], [3.072, 6.487, 8.447], [7.533, 4.379, 7.95], [7.974, 6.924, 12.264], [8.498, 3.562, 5.635], [2.8, 2.696, 7.573], [2.136, 1.554, 9.779], [0.966, 5.675, 12.41], [5.651, 7.544, 11.4], [9.347, 2.106, 7.612], [7.524, 4.675, 6.363], [9.481, 3.168, 11.882], [7.769, 8.031, 7.692], [3.236, 4.243, 12.252], [6.704, 9.218, 7.722], [0.081, 6.754, 8.925], [8.433, 9.551, 12.034], [3.265, 4.152, 5.488], [8.193, 6.123, 5.979], [9.105, 8.671, 5.452], [1.731, 4.307, 12.891], [5.074, 0.142, 13.751], [9.132, 0.41, 9.767], [4.634, 1.158, 12.527], [9.963, 10.041, 5.765], [0.976, 9.902, 5.246], [5.645, 8.907, 6.537], [2.952, 1.328, 8.437], [5.371, 0.631, 11.167], [0.766, 3.103, 12.014], [6.643, 6.263, 11.583], [4.112, 7.745, 10.978], [10.479, 10.208, 19.0], [4.7, 4.162, 13.017], [9.528, 5.6, 9.249], [2.338, 2.895, 6.016], [7.356, 2.903, 17.606], [3.685, 6.618, 9.925], [7.06, 5.576, 10.188], [3.351, 7.867, 7.612], [0.69, 3.065, 5.884], [9.98, 10.101, 7.387], [4.397, 5.188, 6.127], [4.942, 10.258, 9.87], [6.013, 9.256, 9.195], [4.48, 4.54, 14.558], [5.934, 4.643, 5.924], [2.359, 10.478, 5.861], [3.961, 5.355, 7.695], [3.424, 9.337, 5.439], [2.252, 0.192, 7.493], [2.692, 1.472, 5.266], [4.458, 0.77, 8.701], [8.807, 7.499, 6.585], [10.143, 7.243, 7.449], [4.354, 6.725, 5.512], [0.281, 7.743, 10.195], [9.067, 1.622, 12.078], [5.222, 2.628, 12.846], [9.003, 0.622, 8.169], [7.481, 0.161, 7.739], [9.938, 3.309, 16.067], [3.891, 5.023, 23.326], [5.041, 3.272, 23.75], [2.64, 8.395, 19.509], [5.531, 3.582, 18.34], [6.617, 1.661, 16.235], [3.27, 4.095, 16.027], [10.291, 3.282, 23.754], [6.863, 8.375, 18.13], [9.276, 3.037, 19.388], [4.076, 5.086, 17.752], [2.599, 3.279, 23.701], [5.44, 7.143, 16.282], [5.361, 5.023, 21.937], [9.468, 5.098, 18.006], [1.394, 6.758, 20.033], [5.36, 8.525, 21.934], [10.287, 10.28, 23.749], [8.121, 8.54, 19.684], [7.845, 10.279, 23.7], [7.887, 8.529, 21.742], [5.362, 1.526, 21.932], [6.663, 6.884, 20.145], [2.596, 10.276, 23.697], [6.685, 10.124, 20.135], [10.213, 6.988, 16.29], [2.64, 1.531, 21.742], [1.908, 8.024, 14.459], [2.638, 8.53, 21.737], [3.286, 0.543, 18.796], [5.038, 10.275, 23.747], [5.036, 6.773, 23.749], [9.122, 4.1, 13.099], [5.396, 6.882, 18.46], [1.226, 10.281, 22.224], [5.645, 10.17, 18.372], [7.889, 5.027, 21.745], [10.287, 6.778, 23.75], [5.821, 5.15, 12.408], [7.844, 6.782, 23.7], [3.877, 6.685, 19.812], [6.479, 3.275, 22.225], [7.77, 1.641, 19.377], [1.229, 3.282, 22.226], [5.644, 1.58, 18.896], [7.467, 5.143, 15.106], [7.891, 1.531, 21.744], [1.227, 9.928, 20.034], [7.848, 3.279, 23.701], [2.738, 5.007, 19.539], [3.888, 8.524, 23.323], [9.139, 8.528, 23.328], [8.177, 4.954, 19.568], [6.475, 6.775, 22.225], [9.142, 5.028, 23.329], [2.594, 6.78, 23.693], [3.894, 1.525, 23.325], [4.852, 2.811, 16.529], [0.143, 3.39, 17.819], [6.477, 10.276, 22.224], [0.11, 8.53, 21.938], [1.536, 3.216, 19.993], [6.795, 3.434, 20.119], [1.863, 4.101, 14.483], [5.324, 10.408, 16.335], [9.142, 1.53, 23.329], [0.138, 6.726, 18.302], [0.112, 1.534, 21.938], [2.64, 5.025, 21.74], [1.224, 6.779, 22.221], [6.692, 5.312, 18.188], [4.305, 8.679, 18.441], [0.11, 5.029, 21.936], [9.184, 6.776, 19.792], [3.033, 1.146, 12.548], [0.485, 8.716, 15.658], [7.44, 6.958, 15.873], [2.286, 0.895, 17.266], [7.641, 2.194, 14.767], [2.134, 2.694, 17.044], [3.194, 7.58, 12.303], [4.073, 3.463, 19.801], [1.631, 1.352, 11.462], [7.173, 8.362, 14.268], [8.667, 3.715, 14.824], [2.576, 10.288, 15.828], [2.998, 1.973, 19.927], [8.787, 3.565, 10.448], [9.171, 0.107, 19.852], [9.761, 8.183, 13.831], [0.477, 0.802, 17.897], [1.458, 5.069, 17.942], [4.226, 9.285, 15.03], [7.529, 0.405, 17.634], [1.108, 7.698, 12.231]]}, "structure_after_r2SCAN": {"cell_angstrom": [10.5, 10.5, 29.0], "elements": "O O O O O Si Si Si Si O Si Si O O O O O O O O Si Si O O Si Si O O O O Si O O Si Si O O Si O O Si Si Si Si O Si O O O O O O Si Si O O O Si O O O O O Si O O O O O Si O O Hf O Hf Hf Hf Hf O O O O O O O O O O O Hf O O O O O O O O O O O O O O Hf Hf Hf O O O O O Hf Hf Hf O O O O O Hf Hf Hf Hf Hf Hf O Hf O Hf Hf O O O O O Hf Hf O O Hf O O O O O Po Po Ga O O O O Ga O Ga O Ga O O O O O Po O Po", "tags": "0110100111100100111001010110001111000011111110111000011100000000001110012211112111212112212221211212122112122121212112121221222211221111212221121111111111111111111111", "positions_angstrom": [[1.5, 6.109, 8.58], [1.062, 8.156, 17.454], [0.304, 10.398, 11.73], [9.453, 1.032, 5.254], [9.203, 8.855, 18.15], [4.208, 8.184, 6.259], [9.647, 2.476, 6.048], [8.143, 8.218, 12.92], [9.23, 0.154, 11.341], [3.741, 9.25, 10.374], [8.156, 4.733, 9.413], [3.072, 6.487, 8.447], [7.533, 4.379, 7.95], [7.803, 6.803, 12.214], [8.498, 3.562, 5.635], [2.8, 2.696, 7.573], [2.122, 1.531, 9.776], [0.75, 5.673, 12.144], [5.569, 7.564, 11.366], [9.347, 2.106, 7.612], [7.524, 4.675, 6.363], [9.27, 3.079, 11.784], [7.769, 8.031, 7.692], [2.948, 4.183, 12.041], [6.704, 9.218, 7.722], [0.064, 6.733, 8.914], [8.242, 9.472, 11.878], [3.265, 4.152, 5.488], [8.193, 6.123, 5.979], [9.105, 8.671, 5.452], [1.429, 4.275, 12.625], [4.951, 0.176, 13.756], [9.135, 0.421, 9.754], [4.495, 1.126, 12.499], [9.963, 10.041, 5.765], [0.976, 9.902, 5.246], [5.645, 8.907, 6.537], [2.952, 1.328, 8.437], [5.306, 0.633, 11.169], [0.529, 3.03, 11.824], [6.464, 6.212, 11.501], [4.017, 7.778, 10.997], [9.819, 10.278, 18.713], [4.376, 4.188, 12.871], [9.49, 5.608, 9.305], [2.338, 2.895, 6.016], [6.68, 2.94, 17.297], [3.596, 6.629, 9.961], [6.952, 5.542, 10.128], [3.351, 7.867, 7.612], [0.69, 3.065, 5.884], [9.98, 10.101, 7.387], [4.397, 5.188, 6.127], [4.921, 10.251, 9.862], [6.007, 9.258, 9.196], [4.039, 4.671, 14.366], [5.934, 4.643, 5.924], [2.359, 10.478, 5.861], [3.961, 5.355, 7.695], [3.424, 9.337, 5.439], [2.252, 0.192, 7.493], [2.692, 1.472, 5.266], [4.458, 0.77, 8.701], [8.807, 7.499, 6.585], [10.143, 7.243, 7.449], [4.354, 6.725, 5.512], [0.227, 7.774, 10.148], [8.843, 1.548, 12.061], [4.91, 2.656, 12.813], [9.003, 0.622, 8.169], [7.481, 0.161, 7.739], [9.425, 3.286, 15.866], [3.178, 5.087, 23.031], [4.328, 3.336, 23.456], [1.975, 8.456, 19.253], [4.892, 3.62, 18.034], [6.024, 1.64, 15.922], [2.739, 4.12, 15.748], [9.578, 3.346, 23.46], [6.19, 8.454, 17.876], [8.596, 3.097, 19.133], [3.454, 5.159, 17.45], [1.886, 3.343, 23.407], [4.886, 7.342, 15.902], [4.648, 5.087, 21.642], [8.804, 5.134, 17.738], [0.715, 6.84, 19.752], [4.647, 8.589, 21.64], [9.574, 10.344, 23.455], [7.454, 8.632, 19.401], [7.132, 10.343, 23.405], [7.174, 8.593, 21.448], [4.649, 1.59, 21.637], [5.957, 6.926, 19.843], [1.883, 10.34, 23.402], [6.029, 10.192, 19.873], [9.523, 7.096, 16.045], [1.927, 1.595, 21.447], [1.601, 7.828, 14.488], [1.925, 8.594, 21.443], [2.643, 0.579, 18.55], [4.325, 10.339, 23.452], [4.323, 6.837, 23.455], [8.884, 4.058, 12.954], [4.732, 6.956, 18.152], [0.513, 10.345, 21.929], [4.931, 10.252, 18.16], [7.176, 5.091, 21.45], [9.574, 6.842, 23.456], [5.519, 5.134, 12.239], [7.131, 6.846, 23.406], [3.209, 6.744, 19.513], [5.767, 3.339, 21.93], [7.104, 1.7, 19.114], [0.516, 3.346, 21.932], [4.974, 1.659, 18.667], [7.063, 5.202, 14.789], [7.178, 1.595, 21.449], [0.558, 9.988, 19.746], [7.135, 3.343, 23.407], [2.09, 5.076, 19.26], [3.176, 8.588, 23.028], [8.426, 8.592, 23.033], [7.489, 5.021, 19.286], [5.762, 6.839, 21.931], [8.429, 5.092, 23.034], [1.882, 6.844, 23.398], [3.181, 1.589, 23.031], [4.236, 2.798, 16.227], [-0.454, 3.434, 17.636], [5.764, 10.34, 21.93], [-0.603, 8.594, 21.643], [0.85, 3.268, 19.689], [6.111, 3.527, 19.815], [1.427, 4.047, 14.213], [4.676, 10.429, 16.174], [8.43, 1.594, 23.034], [-0.551, 6.769, 18.041], [-0.601, 1.598, 21.644], [1.927, 5.089, 21.445], [0.511, 6.843, 21.927], [6.05, 5.389, 17.849], [3.621, 8.729, 18.162], [-0.603, 5.093, 21.641], [8.483, 6.846, 19.502], [2.884, 0.961, 12.511], [0.137, 8.704, 15.492], [6.978, 6.917, 15.721], [1.685, 0.951, 16.975], [7.169, 2.191, 14.544], [1.576, 2.763, 16.86], [3.111, 7.68, 12.334], [3.395, 3.526, 19.495], [1.505, 1.264, 11.405], [7.116, 8.362, 14.188], [8.196, 3.697, 14.604], [2.04, 10.281, 15.602], [2.325, 2.037, 19.638], [8.643, 3.475, 10.337], [8.517, 0.177, 19.574], [9.66, 8.113, 13.525], [-0.146, 0.844, 17.604], [0.797, 5.155, 17.7], [3.772, 9.262, 14.813], [6.862, 0.462, 17.413], [0.969, 7.688, 12.15]]}, "run_times": ["melt and quench of 2 cells with the learned potential PET-MAD, 64 runs (166 atoms): 2,006 to 6,921 s each on 4 vCPUs (AMD EPYC, Intel Xeon).", "r²SCAN relaxation, 128 runs (166 atoms): 451 to 1,874 s each on 16 vCPUs (AMD EPYC, Intel Xeon).", "HSE06 single point, 4 runs (166 atoms): 658 to 1,834 s each on 16 vCPUs (AMD EPYC, Intel Xeon)."]}